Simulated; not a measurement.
{"formula": "MoFeRh14", "space_group": "P4/mmm", "property": "orbital make-up of the electronic states", "method": {"name": "r²SCAN, with Löwdin's projections of the states", "program": "our DFT code", "known_error": "In our tests on 61 crystals, our DFT code and VASP agreed within 0.05 eV on a centre and 1 point on a share nine times in ten, but another choice of orbitals often changes a share by 10 to 60% of itself, and typically moves a centre by 0.1 eV, or by 0.3 for an early metal's d and 0.7 for a metal's p."}, "notes": ["Our DFT code projects the states on free atoms' orbitals, made orthogonal by Löwdin's method, and our own script averages over energy, so counts and shares are approximate.", "A shell's centre is the mean energy of the middle 80% of its filled states, over all its element's atoms, and its marks are the means around their 10% and 90% points. Its count includes its share of the bonds, so a formally empty shell has one too.", "Energies are from the Fermi level, and states are counted down to −12 eV, or −17 for Mo 4d. A shell may have gaps between its marks, so its centre is a mean and needn't be a level. Weight in a distant band can pull a mark far out, and the centre too.", "Densities of states are of both spins, and are converged to about 5%, except beside narrow peaks and in dips. Those at the Fermi level are averaged over about 0.1 eV, so beside a steep edge they take in its tail.", "The rest of the states lies in shells that aren't named, such as most elements' outer s, or in no orbital, as between the atoms. Most metals' empty p shells aren't projected on, so their neighbours' counts and shares take in part of that weight.", "The remaining notes are on the crystal's structure and ground state.", "r²SCAN puts the magnetic metals Cr, Fe and Co too low in energy beside many of their compounds, so one that has been made can seem unstable, most of all where that element is among its competing phases.", "r²SCAN can give a metal moments that are too large, or that the real one lacks, and can choose the wrong order."], "values": {"filled_shells": {"Mo 4d": {"electrons_per_atom": 5.0, "centre_eV": -3.37, "lower_mark_eV": -5.7, "upper_mark_eV": -0.8}, "Fe 3d": {"electrons_per_atom": 6.4, "centre_eV": -3.68, "lower_mark_eV": -5.5, "upper_mark_eV": -1.1}, "Rh 4d": {"electrons_per_atom": 8.2, "centre_eV": -3.08, "lower_mark_eV": -5.4, "upper_mark_eV": -0.7}}, "states_at_the_fermi_level_per_eV_per_atom": 1.08, "mean_states_per_eV_per_atom_in_ranges_from_the_fermi_level": {"−1.5 to 0 eV": 1.24, "−0.3 to 0 eV": 1.06, "0 to 0.3 eV": 1.11, "0 to 1.5 eV": 1.06}, "shares_at_the_fermi_level_percent": {"Rh 4d": 87, "Mo 4d": 4, "Fe 3d": 3, "the rest": 6}, "states_at_the_fermi_level_per_eV_per_atom_of_its_element": {"Mo 4d": 0.66, "Fe 3d": 0.57, "Rh 4d": 1.08}}, "structure": {"cell": {"a": 5.383, "c": 7.589}, "sites": [["Mo", "1a", 0, 0, 0], ["Fe", "1c", 0.5, 0.5, 0], ["Rh", "1b", 0, 0, 0.5], ["Rh", "1d", 0.5, 0.5, 0.5], ["Rh", "2e", 0, 0.5, 0.5], ["Rh", "2f", 0, 0.5, 0], ["Rh", "8r", 0.25, 0.25, 0.2474]], "relaxed_in": "r²SCAN", "starting_structure": "a calculated one from the Alexandria database"}, "ground_state": {"method": "r²SCAN", "program": "our DFT code", "energy_above_hull_meV_per_atom": 28, "magnetic_order": "antiferromagnetic"}, "notes_on_the_results": {"notes": ["Within 1.5 eV of the Fermi level the density of states, per eV and atom and averaged over about 0.1 eV, is highest (1.57) at the lower end of that range. Within 1.5 eV of the Fermi level it is lowest (0.71) at the upper end of that range."]}, "run_times": {"this_property": ["Our DFT code, r²SCAN single point with density of states (32 atoms, 5×5×5 k-mesh, 9×9×9 k-mesh for the density of states, spin-polarised): 3.8 min on 16 vCPUs (Intel Xeon)."]}}